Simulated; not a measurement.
{"formula": "C7H7KO6S", "space_group": "P-1", "property": "effective masses", "method": {"name": "r²SCAN+rVV10 without spin–orbit coupling or phonons, as the bare bands' conductivity masses, averaged over each edge's carriers at 300 K", "program": "The DFT code and BoltzTraP2 26.3.1"}, "notes": ["A carrier's mass is the harmonic mean over directions.", "The distance to the next band is the least at one k-point, among the states within 0.1 eV of the edge.", "A density-of-states mass gives the effective density of states at 300 K, and can lie under the conductivity mass where a band isn't parabolic.", "Values are capped at 50 mₑ. A heavier mass is only rough, and the interpolation's noise can make it far too light.", "Coordinates of k are in the reciprocal axes of the conventional cell.", "The remaining notes are on the crystal's structure and ground state.", "The gap in r²SCAN+rVV10 is typically 20 to 30% too narrow, by our tests."], "caution": "Some of these results are doubtful; see the notes after them.", "structure": {"cell": {"a": 5.941, "b": 6.537, "c": 12.358, "alpha": 92.8, "beta": 96.39, "gamma": 106.06}, "sites": [["K", "2i", 0.1013, 0.3149, 0.1086], ["H", "2i", 0.1899, 0.8581, 0.2483], ["H", "2i", 0.3358, 0.3584, 0.4679], ["H", "2i", 0.3585, 0.8747, 0.4417], ["H", "2i", 0.4066, 0.8323, 0.7132], ["H", "2i", 0.4204, 0.7381, 0.8746], ["H", "2i", 0.5081, 0.3822, 0.6636], ["H", "2i", 0.4781, 0.0114, 0.1302], ["C", "2i", 0.0208, 0.7539, 0.4981], ["C", "2i", 0.0755, 0.8082, 0.3103], ["C", "2i", 0.1172, 0.7603, 0.6147], ["C", "2i", 0.1683, 0.2651, 0.7183], ["C", "2i", 0.1696, 0.8167, 0.4186], ["C", "2i", 0.2232, 0.3157, 0.5312], ["C", "2i", 0.3187, 0.3271, 0.6397], ["O", "2i", 0.0072, 0.2959, 0.3137], ["O", "2i", 0.1511, 0.0988, 0.9062], ["O", "2i", 0.253, 0.4832, 0.907], ["O", "2i", 0.3508, 0.8314, 0.6331], ["O", "2i", 0.4639, 0.7056, 0.1406], ["O", "2i", 0.5247, 0.85, 0.8386], ["S", "2i", 0.2867, 0.2851, 0.8578]], "relaxed_in": "r²SCAN+rVV10", "starting_structure": "a measured one from the Crystallography Open Database"}, "values": {"electron_mass_mₑ": 7.5, "electron_masses_by_direction_mₑ": {"at 9° from a": 3.7, "at 19° from the normal to the ac plane": 12, "at 12° from the normal to the ab plane": 20}, "electron_density_of_states_mass_mₑ": 5.6, "effective_density_of_conduction_states_at_300_K_per_cm3": 3.3e+20, "conduction_bottom_at": "zone-boundary point k = (0.5, 0, 0)", "distance_to_the_next_conduction_band_eV": 0.07, "hole_mass_mₑ": 3.6, "hole_masses_by_direction_mₑ": {"along b": 1.3, "at 13° from the normal to the ab plane": 23, "at 21° from a": "over 50"}, "hole_density_of_states_mass_mₑ": 6.6, "effective_density_of_valence_states_at_300_K_per_cm3": 4.3e+20, "valence_top_at": "zone-boundary point k = (0.5, 0, 0)", "distance_to_the_next_valence_band_eV": 0.13}, "ground_state": {"method": "r²SCAN+rVV10", "program": "dft", "energy_above_hull_meV_per_atom": 145, "magnetic_order": "none"}, "notes_on_the_results": {"notes": ["Holes, whose edge lies at the zone-boundary point k = (0.5, 0, 0): 1.27 mₑ along b, 22.6 at 13° from the normal to the ab plane and 550 at 21° from a, with a harmonic mean of 3.60. Their density-of-states mass, with all bands and valleys, is 6.63 mₑ. At the edge's own wavevector, the next band lies 0.19 eV lower. Among the states within 0.1 eV of the edge, that vertical distance falls to about 0.13 eV.", "The remaining notes are on the crystal's structure and ground state.", "Its volume ends 6% smaller than in the measured structure from which it began."], "on_the_method": {"known_error": "We have no test on bands as narrow as its electrons' and holes', whose masses depend strongly on the functional, and whose real carriers often hop as small polarons."}}, "run_times": {"this_property": ["r²SCAN+rVV10 single point with band energies, 5 runs (44 atoms, 24 k-points): from 14 s (bands at 62 k-points) to 37 s (bands at 320 k-points) on 16 vCPUs (AMD EPYC), summing to 2.5 min.", "BoltzTraP2, band interpolation and Boltzmann transport (44 atoms, 5 bands, 593 irreducible k-points): 7 s on 4 vCPUs (AMD EPYC).", "Together these used 41 vCPU-minutes."]}}